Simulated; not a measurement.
{"material": "I4/mcm Co₂B(101) on Cmc2₁ MoP₂(010)", "family": "joints between two conductors", "design": {"substrate": "MoP2", "film": "Co2B", "fit": 1}, "method": "One abrupt interface between two stoichiometric slabs in vacuum, at 0 K, with the film strained to the substrate. Indices are on the axes of each space group's standard setting. Each crystal was relaxed beforehand in r²SCAN+rVV10 in VASP. The learned potential PET-MAD ranked its faces and endings, and with D3 chose the arrangement, and but for magnetic metals and some other magnets set the film's thinning and inner displacements and each slab's far face, which DFT holds as they are. r²SCAN+rVV10 in our DFT code (PAW, 480 eV, dipole correction) relaxed up to 6 Å on each side of the interface, and the same atoms of each slab alone, for up to three pairs of endings. The values are those of the pair with the highest work of separation less the cost of its two cuts, which is the potential's less what the bare slabs gain in DFT.", "check_against_measurements": {"summary": "The works were compared with published values for 30 pairs. The 6 pairs of solid elements, whose values rest on estimated surface energies, were 0.27 J/m² off (root mean square), but the 24 of a metal on a carbide, nitride or boride, mostly measured as liquid drops and then raised by 28% (the median by which the solid metals' calculated surface energies exceed their liquids' measured surface tensions), were 1.3 J/m² too high on average, and their differences hardly beat predicting none (1.15 against 1.26 J/m²). The work functions of 41 faces, nearly all of elements, were 0.31 eV off, and 0.11 eV too low on average. Works between other compounds, and the distance, are unchecked. About a fifth of the library was added after this comparison: most of its magnets, ordered alloys and semimetals, every crystal of over 24 atoms, and those with Pr, Nd or a noble gas.", "properties": {"work of separation": {"bar": "missed, with an error in a change of 1.18 J/m², against a bar of 0.45 and 1.44 for predicting no change", "least_change_taken_as_resolved": "1.45 J/m²"}, "contact potential": {"bar": "missed, with an error in a change of 0.41 eV, against a bar of 0.30 and 0.82 for predicting no change", "least_change_taken_as_resolved": "0.45 eV"}}}, "warnings": ["Nothing tests how far the two crystals would react in time, or whether this interface could be grown. Other faces, endings or oxygen contents can give very different values."], "substrate": {"formula": "MoP2", "space_group": "Cmc2_1", "lattice_lengths_A": [3.156, 11.183, 4.99], "face": "(010)", "cells_in_the_ending": 1, "outer_planes_before_relaxing": "P, MoP at 1.3 Å", "on_the_relaxed_bare_face": "each element's outermost atom lies at a depth of 0.0 Å for P and 1.3 Å for Mo", "bare_work_function_eV": 4.92}, "film": {"formula": "Co2B", "space_group": "I4/mcm", "lattice_lengths_A": [4.914, 4.914, 4.244], "face": "(101)", "cells_in_the_ending": 1, "outer_planes_before_relaxing": "CoB, Co at 0.5 Å, CoB at 1.7 Å, Co at 2.1 Å", "on_the_relaxed_bare_face": "each element's outermost atom lies at a depth of 0.0 Å for Co and 0.3 Å for B", "note": "The lattice lengths are the unstrained crystal's, and the bare levels the strained film's.", "bare_work_function_eV": 4.5}, "fit": "2 cells of Co₂B(101) on 2 of MoP₂(010), with [010] along [001], in 31.5 Å² and 78 atoms; the film is strained by +1.6% and −2.8% in the plane and +0.7% along its normal", "values": {"work_of_separation_J_per_m2": 2.97, "shortest_distance_across_A": 2.04, "contact_potential_eV": -0.41}, "standard_errors": {}, "definitions": {"work_of_separation_J_per_m2": "The energy to part the interface into two relaxed slabs, with the film still strained.", "shortest_distance_across_A": "The shortest distance between an atom of the substrate and one of the film.", "contact_potential_eV": "The film's work function less the substrate's, on the bare faces that join."}, "search": ["the learned potential PET-MAD, with D3's dispersion, relaxed 32 placings, and has a work of separation of 2.96 J/m² for this one", "MoP₂ ends, before relaxing and in one cell of its face, in P, MoP at 1.3 Å", "Co₂B ends, before relaxing and in one cell of its face, in CoB, Co at 0.5 Å, CoB at 1.7 Å, Co at 2.1 Å", "the potential has no spin, and was given Ni in place of Co", "in the search, ferromagnetic Co₂B kept its bulk's structure throughout"], "other_endings": [], "bonding": "shortest distance across 2.04 Å (B–P, the film's atom first); contacts within 1.17 times their covalent radii and 0.7 Å of both atoms' shortest: B–P 6.4 per nm² at 2.04–2.22 Å, Co–P 22.2 per nm² at 2.15–2.63 Å, Co–Mo 3.2 per nm² at 2.63 Å", "structure": {"cell_A": [[0.0, 4.99, 0.0], [-6.311, 0.0, 0.0], [0.0, 0.0, 40.32]], "symbols": "P Mo P P Mo P P Mo P P Mo P P Mo P P Mo P P Mo P P Mo P P Mo P P Mo P P Mo P P Mo P Co B Co Co B Co Co B Co Co B Co Co B Co Co B Co Co B Co Co B Co Co B Co Co B Co Co B Co Co B Co Co B Co Co B Co", "substrate_atoms": 36, "positions_from_the_learned_potential_A": [[-1.58, 3.59, 6.61], [-3.16, 4.97, 7.96], [-1.58, 1.91, 8.01], [-1.58, 4.4, 9.7], [-3.16, 2.49, 9.93], [-1.58, 1.01, 11.13], [-3.16, 3.48, 12.23], [-1.58, 4.99, 13.42], [-3.16, 1.9, 13.69], [-0.0, 4.4, 15.24], [-1.58, 2.49, 15.51], [-3.16, 0.98, 16.71], [-1.59, 3.49, 17.8], [-3.16, 4.98, 19.02], [-1.6, 1.89, 19.25], [-1.58, 4.28, 20.81], [-6.28, 2.5, 20.94], [-1.53, 1.05, 22.09], [-4.74, 3.59, 6.61], [-0.0, 4.97, 7.96], [-4.74, 1.91, 8.01], [-4.74, 4.4, 9.7], [-0.0, 2.49, 9.93], [-4.74, 1.01, 11.13], [-6.31, 3.48, 12.23], [-4.73, 4.99, 13.42], [-6.31, 1.9, 13.69], [-3.16, 4.4, 15.24], [-4.73, 2.49, 15.51], [-6.31, 0.98, 16.71], [-4.73, 3.5, 17.79], [-6.31, 4.99, 18.99], [-4.71, 1.9, 19.24], [-4.76, 4.36, 20.82], [-3.19, 2.46, 21.07], [-4.52, 0.83, 22.49], [-4.28, 1.76, 33.71], [-2.99, 0.1, 33.44], [-4.87, 4.25, 33.18], [-2.93, 3.44, 32.09], [-1.64, 0.1, 31.83], [-3.52, 0.94, 31.56], [-4.74, 4.25, 30.47], [-0.3, 0.1, 30.21], [-2.17, 4.25, 29.95], [-3.39, 0.94, 28.86], [-5.26, 0.1, 28.59], [-3.98, 3.44, 28.33], [-2.04, 4.25, 27.24], [-3.91, 0.1, 26.98], [-5.78, 4.25, 26.71], [-3.85, 3.44, 25.62], [-2.56, 0.1, 25.36], [-4.44, 0.94, 25.1], [-5.65, 4.25, 24.01], [-1.22, 0.1, 23.74], [-3.09, 4.25, 23.48], [-1.12, 4.25, 33.71], [-6.15, 2.6, 33.44], [-1.71, 1.76, 33.18], [-6.08, 0.94, 32.09], [-4.8, 2.6, 31.83], [-0.36, 3.44, 31.56], [-1.58, 1.76, 30.47], [-3.45, 2.6, 30.21], [-5.33, 1.76, 29.95], [-0.23, 3.44, 28.86], [-2.1, 2.6, 28.59], [-0.82, 0.94, 28.33], [-5.19, 1.76, 27.24], [-0.76, 2.6, 26.98], [-2.63, 1.76, 26.71], [-0.69, 0.94, 25.62], [-5.72, 2.6, 25.36], [-1.28, 3.44, 25.1], [-2.5, 1.76, 24.01], [-4.37, 2.6, 23.74], [-6.24, 1.76, 23.48]], "relaxed_positions_A": [[-1.58, 3.59, 6.61], [-3.16, 4.97, 7.96], [-1.58, 1.91, 8.01], [-1.58, 4.4, 9.7], [-3.16, 2.49, 9.93], [-1.58, 1.01, 11.13], [-3.16, 3.48, 12.23], [-1.58, 4.99, 13.42], [-3.16, 1.9, 13.69], [0.0, 4.4, 15.24], [-1.58, 2.49, 15.51], [-3.16, 0.98, 16.71], [-1.56, 3.5, 17.8], [-3.13, 4.99, 19.03], [-1.56, 1.92, 19.26], [-1.56, 4.31, 20.83], [-6.25, 2.51, 21.0], [-1.49, 1.03, 22.14], [-4.74, 3.59, 6.61], [-0.0, 4.97, 7.96], [-4.74, 1.91, 8.01], [-4.74, 4.4, 9.7], [-0.0, 2.49, 9.93], [-4.74, 1.01, 11.13], [-6.31, 3.48, 12.23], [-4.73, 4.99, 13.42], [-6.31, 1.9, 13.69], [-3.16, 4.4, 15.24], [-4.73, 2.49, 15.51], [-6.31, 0.98, 16.71], [-4.72, 3.5, 17.81], [-6.29, 5.01, 19.01], [-4.69, 1.91, 19.26], [-4.71, 4.38, 20.85], [-3.13, 2.49, 21.07], [-4.49, 0.86, 22.49], [-4.29, 1.74, 33.7], [-3.0, 0.09, 33.44], [-4.88, 4.24, 33.17], [-2.94, 3.42, 32.08], [-1.65, 0.09, 31.82], [-3.53, 0.93, 31.55], [-4.75, 4.24, 30.47], [-0.31, 0.09, 30.2], [-2.18, 4.24, 29.94], [-3.4, 0.93, 28.85], [-5.27, 0.09, 28.58], [-3.99, 3.42, 28.32], [-2.03, 4.23, 27.23], [-3.92, 0.08, 26.98], [-5.81, 4.23, 26.71], [-3.86, 3.42, 25.63], [-2.57, 0.1, 25.32], [-4.47, 0.9, 25.12], [-5.68, 4.23, 23.98], [-1.28, 0.08, 23.93], [-3.19, 4.28, 23.49], [-1.13, 4.24, 33.7], [-6.16, 2.58, 33.44], [-1.72, 1.74, 33.17], [-6.09, 0.93, 32.08], [-4.81, 2.58, 31.82], [-0.37, 3.42, 31.55], [-1.59, 1.74, 30.47], [-3.46, 2.58, 30.2], [-5.33, 1.74, 29.94], [-0.24, 3.42, 28.85], [-2.11, 2.58, 28.58], [-0.83, 0.93, 28.32], [-5.2, 1.75, 27.23], [-0.77, 2.58, 26.98], [-2.66, 1.74, 26.7], [-0.7, 0.92, 25.66], [-5.75, 2.59, 25.3], [-1.34, 3.4, 25.07], [-2.6, 1.79, 23.87], [-4.45, 2.66, 23.8], [-6.23, 1.65, 23.49]], "largest_force_eV_per_A": 0.042}, "run_times": ["structure search with the learned potential PET-MAD and D3 (78 atoms): 158 s on 16 vCPUs (AMD EPYC).", "r²SCAN+rVV10 relaxation of a slab in our DFT code, 3 runs (36 to 78 atoms): 72 to 731 s each on 16 vCPUs (AMD EPYC).", "r²SCAN+rVV10 single point of a slab in our DFT code, 3 runs (36 to 78 atoms): 29 to 380 s each on 16 vCPUs (AMD EPYC)."]}